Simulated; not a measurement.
{"formula": "Sr2CaWO6", "space_group": "Fm-3m", "property": "electronic permittivity and Born charges", "method": {"name": "HSE06 perturbation theory, with the ions held, on the structure from r²SCAN", "program": "dft", "known_error": "In our tests of HSE06 on 19 crystals without moments, the electronic permittivity was typically 2% from the measured one, and at worst 35% too low."}, "notes": ["The indices and the reflectance, at normal incidence, hold well below the gap and above the vibrations, and the polarisability is by Clausius and Mossotti's relation.", "Tensors have x along a and y in the plane of a and b, and a Born tensor is that of the atom at its site's listed position, with a row for each direction of the field.", "The values leave out spin–orbit coupling.", "The remaining notes are on the crystal's structure and ground state.", "In a wide-gap oxide of Ti, V, Nb, Ta, Mo or W, the gap in r²SCAN is typically 0 to 15% below the measured edge of absorption, by our tests."], "caution": "Some of these results are doubtful; see the notes after them.", "structure": {"cell": {"a": 8.262}, "sites": [["Sr", "8c", 0.25, 0.25, 0.25], ["Ca", "4a", 0, 0, 0], ["W", "4b", 0.5, 0.5, 0.5], ["O", "24e", 0.2687, 0, 0]], "relaxed_in": "r²SCAN", "starting_structure": "a calculated one from the Materials Project"}, "values": {"electronic_permittivity": 3.8, "refractive_index": 1.95, "principal_refractive_indices": [1.95, 1.95, 1.95], "birefringence": 0.0, "reflectance_below_the_gap": 0.104, "electronic_polarisability_Å3_per_formula_unit": 16.3, "electronic_permittivity_tensor": [[3.8, 0, 0], [0, 3.8, 0], [0, 0, 3.8]], "born_charges_e": [{"site": "Sr", "mean": 2.57}, {"site": "Ca", "mean": 3.03}, {"site": "W", "mean": 7.14}, {"site": "O", "mean": -2.55, "tensor": [[-4.2, 0, 0], [0, -1.73, 0], [0, 0, -1.73]]}]}, "ground_state": {"method": "r²SCAN", "program": "dft", "energy_above_hull_meV_per_atom": 68, "magnetic_order": "none"}, "notes_on_the_results": {"notes": ["The structure's stability wasn't tested in HSE06. In r²SCAN a vibration at Γ is imaginary, at 184i cm⁻¹.", "The remaining notes are on the crystal's structure and ground state.", "The crystal lies 68 meV per atom above another structure of this formula, a measured one (COD 2104688) in space group P2_1/c."]}, "run_times": {"this_property": ["HSE06 single point (10 atoms, 16 k-points): 16 s on 16 vCPUs (Intel Xeon).", "HSE06 DFPT permittivity and Born charges with their ground state (10 atoms, 16 k-points, 32-point k-mesh for the field's response in a reduced basis, 384-point k-mesh for the sum of the electric susceptibility, 2×2×2 k-mesh for the exact exchange in that response): 2.9 min on 16 vCPUs (AMD EPYC).", "Together these used 50 vCPU-minutes."]}}